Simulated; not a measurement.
{"property": "cleavage", "host": "Sb", "host_structure": "A7", "plane": "(1 1 -2 0)", "series": ["The cleavage of A7 Sb", "The cleavage of A7 crystals on (1 1 -2 0)"], "definition": "The work of separation is the energy to part the crystal at a cut, per unit area, and so is the sum of the two new faces' energies. The rigid one moves the two sides apart with no atom relaxed, and the traction is its slope with the opening. The cut is the one with the lowest relaxed work that was found in the plane's own cell, and the lowest work also counts any wider cell that was searched. Griffith's toughness is the stress intensity at which a sharp mode-I crack on this plane releases the lowest work, by anisotropic elasticity in plane strain. It is given as a range over the directions of the crack's front. It leaves out lattice trapping and plastic flow, so a ductile metal's real toughness is far higher. The z axis is the plane's normal, so a slab's upper face is (1 1 -2 0).", "method": "r²SCAN in VASP 6.6.1 (a patched build), on 16 atoms that are 17.4 Å thick, in a cell of 4.62 × 6.34 Å at 85°, with about 12.5 Å of vacuum once they're apart. The learned potential PET-MAD ranked 2 cuts of the plane's own cell, and searched the lowest for other forms, in 66 relaxations from shakes and bursts of heat. It searched 3 doubled cells and the 2×2 one likewise, for reconstructions and stepped cuts, in 477 more. r²SCAN then relaxed the starts that are listed, and every value and structure here is DFT's. No atom was added or removed, and a reconstruction of a longer period would be missed. Proposed forms in which a layer peels off, or a whole dense plane of a clean face slides onto other sites, were left out, since in a metastable crystal they begin another phase. The slab's middle, with 4 of its atoms, was held as in the crystal. The rest was relaxed on 44 k-points, and the energy is on 99 k-points, with Methfessel–Paxton smearing of 0.16 eV and, where its faces differ, a dipole correction. A relaxation had that only if the slab has a gap and its two vacuum levels differ by over 1 eV. The closed cell has the same points in the plane, and its cut was opened by lengthening its third vector, with fewer points along that as it opens, which can move the curve's tail by up to 3% of the work. All values are from plane waves to 600 eV and the PAW dataset Sb_d_GW. Stresses were corrected for the basis's Pulay stress. The clean cells were run without spin. PBEsol, RPBE and r²SCAN+rVV10 repeated the key energies, and the traction at r²SCAN's peak, as single points on its structures, strained to their own lattices, but for r²SCAN+rVV10, which is on r²SCAN's. The other functionals had the starting moments of r²SCAN's magnetic states, and tried no others. Bader's charges are from critic2. Neighbours are listed out to 3.57 Å, or to 1.22 times the nearest one's distance if that is more, and gaps are those on the k-mesh. There is no spin–orbit coupling, zero-point motion or temperature.", "known_errors": "The main method missed its check against published measurements, most of them taken from abstracts or at second hand: Griffith's toughness was off by 64% (1.3 MPa√m) at the median of 12 measured planes of metallic crystals, and too low in 9, as plastic flow adds to the real one, and the order was right in 60% of the pairs whose measurements differ by over 30%. The plane of lowest toughness was one that is seen to cleave most readily in 36 of 47 crystals. In a sample of planes, a finer k-mesh or a thicker slab moved the work by under 1%, but by 3% where a face reconstructs deeply. Single points in a second code, our DFT code, on the same structures gave most works within 2%, and all within about 4%. With dispersion a slab still attracts its images: twice the vacuum raised such functionals' works by up to 0.013 J/m², which is 3% of a layered crystal's. A harder search of the wider cells was then added wherever a wider form competes, except in metallic elements, but such a plane may have a still lower one. The traction is that of the cut of the lowest rigid work, and on the learned potential another cut's peak is over 10% lower in 4% of planes.", "doubts": ["Some of these results are doubtful; see the notes after them."], "rigid_work_of_separation_J_per_m2": {"r2SCAN": 1.419, "PBEsol": 1.431, "RPBE": 1.089, "r2SCAN+rVV10": 1.705}, "relaxed_work_of_separation_J_per_m2": {"r2SCAN": 1.078, "PBEsol": 1.144, "RPBE": 0.787, "r2SCAN+rVV10": 1.363}, "relaxed_work_of_separation_in_a_wider_cell_J_per_m2": {"r2SCAN": 0.853, "RPBE": 0.537, "r2SCAN+rVV10": 1.169}, "agreement_on_the_lowest_work": "The methods span 0.632 J/m², or 69% of their mean size.", "peak_traction_GPa": {"r2SCAN": 8.98, "PBEsol": 9.46, "RPBE": 7.42, "r2SCAN+rVV10": 9.68}, "agreement_on_the_traction": "The methods span 2.26 GPa, or 25% of their mean size.", "opening_at_the_peak_r2SCAN_ang": 0.67, "Griffith_toughness_r2SCAN_MPa_sqrt_m": [0.233, 0.266], "stiffness_along_the_normal_r2SCAN_GPa": 98, "cut": {"bonds_broken_in_the_cell": "2 Sb–Sb of 2.92 Å, 2 Sb–Sb of 3.45 Å", "outermost_atoms": "2 Sb on both faces", "gap_between_its_atomic_planes_ang": 2.17, "bonds_broken_per_nm2": 13.7, "rigid_work_per_broken_bond_r2SCAN_eV": 0.65}, "perfect_crystal_r2SCAN": {"space_group": "R-3m (166)", "conventional_cell_to_which_the_indices_refer": {"a_ang": 4.343, "c_ang": 11.626, "gamma": 120.0}, "atoms": [{"element": "Sb", "neighbours_ang": "3 Sb at 2.925, 3 Sb at 3.451", "bader_charge_e": 0.0}]}, "rigid_opening_r2SCAN": {"columns": ["opening_ang", "energy_J_per_m2", "traction_GPa"], "rows": ["0 | 0.0 | 0.02", "0.15 | 0.034 | 4.72", "0.3 | 0.121 | 6.96", "0.45 | 0.237 | 8.4", "0.6 | 0.368 | 8.92", "0.67 | 0.431 | 8.98", "0.8 | 0.546 | 8.79", "1.05 | 0.753 | 7.72", "1.4 | 0.989 | 5.7", "1.9 | 1.199 | 3.21", "2.6 | 1.343 | 1.13", "3.6 | 1.403 | 0.22", "apart | 1.419 | –"]}, "starts_on_the_coarser_mesh_r2SCAN": [{"start": "the rigid cut", "work_J_per_m2": 1.08, "ended": "as the one given"}, {"start": "the rigid cut", "cut": {"bonds_broken_in_the_cell": "3 Sb–Sb of 2.92 Å, 3 Sb–Sb of 3.45 Å", "outermost_atoms": "1 Sb on both faces", "shape": "it shares one atomic plane's atoms between the sides"}, "work_J_per_m2": 1.14}, {"start": "a shake of the best", "work_J_per_m2": 1.08}, {"start": "the potential's lowest", "cells": 4, "work_J_per_m2": 1.04, "ended": "before it had converged"}, {"start": "the potential's lowest", "cells": 2, "cut": "another, which is stepped", "work_J_per_m2": 0.85, "ended": "as the one given"}], "relaxed_slab_r2SCAN": {"work_function_eV": 4.51, "outermost_atoms_of_either_face": [{"element": "Sb", "depth_ang": 0.0, "moved_outwards_ang": -0.17, "moved_sideways_ang": 0.12, "neighbours_ang": "1 Sb at 2.801, 1 Sb at 2.869, 1 Sb at 3.117, 1 Sb at 3.542", "bader_charge_e": -0.03}, {"element": "Sb", "depth_ang": 1.88, "moved_outwards_ang": 0.12, "moved_sideways_ang": 0.1, "neighbours_ang": "1 Sb at 2.869, 1 Sb at 2.902, 1 Sb at 3.117, 1 Sb at 3.150, 1 Sb at 3.443, 1 Sb at 3.496", "bader_charge_e": 0.04}], "structure": {"cell_ang": [[4.616, 0.0, 0.0], [0.529, 6.316, 0.0], [0.0, 0.0, 27.7]], "atoms_ang": ["Sb -4.410 1.759 6.420", "Sb -9.437 -1.759 6.420", "Sb -6.440 4.866 8.298", "Sb -11.494 1.450 8.298", "Sb -8.409 8.055 10.664", "Sb -13.613 4.577 10.664", "Sb -10.433 11.170 12.765", "Sb -15.676 7.777 12.765", "Sb -12.476 14.328 14.937", "Sb -17.720 10.935 14.937", "Sb -14.540 17.529 17.038", "Sb -19.743 14.051 17.038", "Sb -16.658 20.656 19.404", "Sb -21.712 17.240 19.404", "Sb -18.715 23.865 21.282", "Sb -23.742 20.347 21.282"]}}, "slab_in_the_wider_cell_r2SCAN": {"cell": "7.52 × 8.15 Å at 108°", "sort": "a stepped cut, which shares the atoms otherwise between the sides", "work_function_eV": 4.36, "outermost_atoms_of_either_face": [{"element": "Sb", "depth_ang": 0.0, "neighbours_ang": "1 Sb at 2.847, 1 Sb at 2.865, 1 Sb at 2.952", "bader_charge_e": -0.01}, {"element": "Sb", "depth_ang": 1.23, "neighbours_ang": "1 Sb at 2.879, 1 Sb at 2.952, 1 Sb at 2.967", "bader_charge_e": -0.03}, {"element": "Sb", "depth_ang": 1.77, "neighbours_ang": "1 Sb at 2.864, 2 Sb at 2.886, 1 Sb at 3.459", "bader_charge_e": 0.01}], "structure": {"cell_ang": [[4.087, -6.316, 0.0], [5.145, 6.316, 0.0], [0.0, 0.0, 29.9]], "atoms_ang": ["Sb -4.616 1.756 6.765", "Sb -9.231 -1.763 6.764", "Sb -1.428 4.919 7.995", "Sb -7.276 1.395 7.994", "Sb -6.313 4.872 8.539", "Sb -11.621 1.441 8.539", "Sb -3.655 8.031 10.520", "Sb -9.134 4.602 10.519", "Sb -8.410 8.008 10.662", "Sb -13.610 4.625 10.662", "Sb -5.816 11.173 12.765", "Sb -11.059 7.780 12.765", "Sb -10.432 11.173 12.765", "Sb -15.675 7.780 12.765", "Sb -7.859 14.331 14.937", "Sb -13.103 10.938 14.937", "Sb -12.475 14.331 14.937", "Sb -17.719 10.938 14.937", "Sb -9.903 17.489 17.109", "Sb -15.146 14.096 17.109", "Sb -14.519 17.489 17.109", "Sb -19.762 14.096 17.109", "Sb -11.968 20.643 19.212", "Sb -17.168 17.260 19.212", "Sb -16.444 20.666 19.355", "Sb -21.923 17.237 19.354", "Sb -13.957 23.827 21.335", "Sb -19.265 20.396 21.335", "Sb -18.302 23.873 21.879", "Sb -24.150 20.350 21.879", "Sb -16.347 27.031 23.110", "Sb -20.962 23.512 23.109"]}}, "notes_on_the_results": {"doubts": ["The wider slab's relaxation reaches its held middle, whose bonds changed by up to 4.1% and whose forces reach 0.1 eV/Å. So a thicker slab may give a lower work."]}, "run_times": ["r²SCAN relaxation of the crystal, in VASP (2 atoms): 764 s on 16 vCPUs (AMD EPYC).", "a search of cuts and their faces on the learned potential PET-MAD (16 atoms): 90 s on 16 vCPUs (Intel Xeon).", "r²SCAN relaxation of a slab, in VASP, 6 runs (16 atoms): 2,038 to 7,803 s each on 16 vCPUs (AMD EPYC, Intel Xeon).", "r²SCAN relaxation of a slab, from a shake, in VASP (16 atoms): 3,394 s on 16 vCPUs (AMD EPYC).", "r²SCAN single point of a slab, in VASP, 4 runs (16 atoms): 1,293 to 2,167 s each on 16 vCPUs (AMD EPYC).", "r²SCAN single point of the closed cell, in VASP (16 atoms): 1,964 s on 16 vCPUs (AMD EPYC).", "r²SCAN single point of a partly opened cut, in VASP, 11 runs (16 atoms): 1,633 to 4,210 s each on 16 vCPUs (AMD EPYC, Intel Xeon).", "PBEsol relaxation of the crystal, in VASP (2 atoms): 199 s on 16 vCPUs (AMD EPYC).", "PBEsol single point of the closed cell, in VASP (16 atoms): 1,314 s on 16 vCPUs (Intel Xeon).", "PBEsol single point of a slab, in VASP, 2 runs (16 atoms): 1,131 to 1,676 s each on 16 vCPUs (AMD EPYC, Intel Xeon).", "PBEsol single point of a partly opened cut, in VASP (16 atoms): 1,792 s on 16 vCPUs (AMD EPYC).", "RPBE relaxation of the crystal, in VASP (2 atoms): 324 s on 16 vCPUs (AMD EPYC).", "RPBE single point of the closed cell, in VASP (16 atoms): 1,417 s on 16 vCPUs (AMD EPYC).", "RPBE single point of a slab, in VASP, 2 runs (16 atoms): 1,144 to 1,785 s each on 16 vCPUs (AMD EPYC).", "RPBE single point of a partly opened cut, in VASP (16 atoms): 1,583 s on 16 vCPUs (AMD EPYC).", "r²SCAN+rVV10 single point of the closed cell, in VASP (16 atoms): 1,459 s on 16 vCPUs (AMD EPYC).", "r²SCAN+rVV10 single point of a slab, in VASP, 2 runs (16 atoms): 2,261 to 2,474 s each on 16 vCPUs (AMD EPYC).", "r²SCAN+rVV10 single point of a partly opened cut, in VASP (16 atoms): 2,469 s on 16 vCPUs (AMD EPYC).", "a search of faces in a wider cell on the learned potential PET-MAD, 4 runs (32 to 64 atoms): 130 to 656 s each on 16 vCPUs (Intel Xeon).", "r²SCAN relaxation of a slab, in VASP, 6 runs (32 to 64 atoms): 3,056 to 24,076 s each on 32 vCPUs (AMD EPYC, Intel Xeon).", "r²SCAN single point of a slab, in VASP, 2 runs (32 atoms): 4,917 to 9,969 s each on 32 vCPUs (AMD EPYC, Intel Xeon).", "PBEsol single point of a slab, in VASP, 2 runs (32 atoms): 9,122 to 10,107 s each on 32 vCPUs (AMD EPYC).", "RPBE single point of a slab, in VASP, 2 runs (32 atoms): 5,511 to 7,396 s each on 32 vCPUs (AMD EPYC).", "r²SCAN+rVV10 single point of a slab, in VASP, 2 runs (32 atoms): 6,243 to 9,310 s each on 32 vCPUs (AMD EPYC, Intel Xeon).", "r²SCAN phonons and stiffness of the unstrained crystal, in VASP (32 atoms): 14,512 s on 32 vCPUs (AMD EPYC)."]}